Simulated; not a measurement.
{"fragment": "Ru(PF3)4", "formula": "RuP4F12", "face": "Ru(0001)", "about": "Part of a network of reactions for the thermal atomic layer deposition of Ru on itself. The slab was cut from the crystal at rev-vdW-DF2's lattice (a = 2.711, c = 4.276 Å), and is 6.4 Å thick, with its lowest 50% of atoms held. In rev-vdW-DF2's tests of this slab with Cl, CO and an adatom, a finer k-mesh than the energies' moved an energy of adsorption by up to 0.01 eV (0.5%), a wider cell (where the site was the same) by 0.01 eV (0.6%), and more held layers by 0.07 eV (3.3%), where the percentages are of those energies' mean size.", "method": "Plane-wave PAW DFT. rev-vdW-DF2 made the structures and vibrations, from starts that learned potentials proposed, and r²SCAN+rVV10, optB88-vdW and RPBE are single points on those structures. optB88-vdW is close kin to rev-vdW-DF2, so their agreement shows little, and RPBE has no dispersion, so it binds large fragments too weakly. A star marks what is adsorbed. Each fragment is alone in its cell on a clean face, where a film that grows is crowded and rough. Energies are electronic, with no zero-point energy unless they say so. The slab is Ru100, with its lowest 50 atoms held, in a cell of 1.59 nm² by 25 Å, with a dipole correction. Its k-mesh is 2×2 shifted for structures and 3×3 shifted for energies, which are extrapolated from a Gaussian smearing of 0.2 eV. Each energy had a search for lower electronic states. rev-vdW-DF2's also tested for a magnet, and the other methods have spin only where it found one. Free molecules and solids were relaxed in rev-vdW-DF2 too, in cells and meshes of their own, and each method has one cutoff for them and the slab. Atoms count as bonded within 1.22 times the sum of their covalent radii plus 0.1 Å, and hollows of different stacking aren't told apart. Wavenumbers are with the slab held still, so by the reduced mass the stretch of a bond to one of its atoms is too low, by up to about half where that atom is much the lighter.", "search": "The learned potential PET-MAD relaxed 112 starts, which were made by docking it at random sites. It then tried 96 changes to the lowest. Another learned potential relaxed 144 more starts. DFT relaxed 5 of the proposed structures. Its state came from none of those searches' starts, but from a second search or a saddle's descent.", "known_errors": ["Against 9 binding energies of H, O and small molecules on Ru, Rh and Ir, derived from measurements, the mean absolute error was 0.33 eV (29% of the mean size) in rev-vdW-DF2, 0.49 (43%) in r²SCAN+rVV10, 0.33 (29%) in optB88-vdW and 0.29 (25%) in RPBE. In rev-vdW-DF2, all of them were too strong. RPBE's error is mostly that of NH₃ and two alkanes, which it binds too weakly or not at all. In rev-vdW-DF2, 7 differences between them of over 0.2 eV (0.61 on average) were 25% off, and 100% had the right sign. So rev-vdW-DF2 missed our pass mark (0.2 eV and 25%, with differences under 50% off and 85% right in sign). Trends between faces are barely tested. No measured case had a halogen, a precursor or a large ligand, or was on Mo or a compound.", "In all 26 whole reactions that were checked against tabulated enthalpies (of metal halides, carbonyls and RuO₄), all four methods put the way from the gaseous precursor to the film too far uphill, by a mean 1.6 to 1.9 eV a molecule (47% to 57% of the mean size). Their spread doesn't show this error, and how it's shared among the steps is unknown.", "A random 75 early fragments were searched again, about three times as hard and from another seed. In rev-vdW-DF2 that found a state over 0.1 eV lower (3% of a mean formation energy) in 6 of them, by at most 0.8 eV. The larger ones among them had had about 50 to 65 starts on PET-MAD, where later ones have 112."], "first_starts_that_became_something_else_on_PET-MAD": {"Ru(PF2)(PF3)3* + F*": 22, "Ru(PF2)2(PF3)2* + 2 F*": 21, "Ru(PF3)3* + PF3*": 15, "Ru(PF2)2F(PF3)2* + F*": 10, "others": 28}, "formation_energy_eV": {"reaction": "Ru(solid) + 12 HF(g) + 4 PH3(g) → Ru(PF3)4* + 12 H2(g)", "rev-vdW-DF2": -9.45, "r²SCAN+rVV10": -11.1, "optB88-vdW": -10.09, "RPBE": -5.17, "range": "5.93 eV, 66% of their mean size (1.65 eV without RPBE)", "signs": "agree"}, "in_rev-vdW-DF2": {"bonded": "Ru to 3 Ru; P to 1 Ru; F to 1 Ru", "bonds_to_the_slab_Å": {"Ru1–Ru(s)": [2.65, 2.75, 3.11], "P11–Ru(s)": [2.34], "F13–Ru(s)": [2.3]}, "own_bonds_Å": {"Ru1–P3": 2.23, "F2–P3": 1.57, "P3–F4": 1.58, "P3–F5": 1.57, "Ru1–P7": 2.24, "F6–P7": 1.61, "P7–F8": 1.61, "P7–F9": 1.6, "Ru1–P11": 2.44, "F10–P11": 1.64, "P11–F12": 1.63, "P11–F13": 1.69, "Ru1–P15": 2.24, "F14–P15": 1.58, "P15–F16": 1.57, "P15–F17": 1.58}, "bader_charge_e": -0.55, "bader_charges_e": {"Ru1": -0.04, "F2": -0.78, "P3": 2.4, "F4": -0.8, "F5": -0.8, "F6": -0.81, "P7": 2.22, "F8": -0.81, "F9": -0.79, "F10": -0.79, "P11": 1.97, "F12": -0.78, "F13": -0.77, "F14": -0.8, "P15": 2.4, "F16": -0.78, "F17": -0.8}, "work_function_eV": {"clean": 5.29, "with_it": 5.45}, "d_band_centre_of_the_bonded_atoms_when_clean_eV": -1.46, "largest_move_of_a_slab_atom_Å": 0.16, "wavenumbers_cm-1": "18 32 33 41 51 54 55 67 73 83 95 102 104 120 147 174 182 183 191 202 204 212 218 220 269 278 298 299 323 342 357 362 370 393 410 479 482 494 506 538 668 687 716 733 758 798 819 825 832 838 864", "structure_Å": "Ru1 0.00 0.00 2.35; F2 -1.18 0.83 5.31; P3 -1.31 1.12 3.77; F4 -1.13 2.69 3.83; F5 -2.88 1.09 3.68; F6 3.15 1.33 2.48; P7 1.57 1.54 2.74; F8 1.52 3.13 2.54; F9 1.77 1.68 4.32; F10 -3.33 -1.27 2.40; P11 -1.75 -1.70 2.32; F12 -1.73 -1.92 3.94; F13 -2.04 -3.36 2.25; F14 2.71 -1.37 3.64; P15 1.13 -1.43 3.64; F16 0.93 -1.40 5.20; F17 0.97 -2.99 3.44; Ru(s) -1.04 -1.27 0.14; Ru(s) 0.38 1.14 -0.02; Ru(s) 1.71 -1.23 0.06; Ru(s) -2.34 -3.62 -0.02"}, "doubts": ["Some of these results are doubtful; see the notes after them."], "notes_on_the_results": {"doubts": ["In DFT 4 of its 5 starts didn't stay whole, and the lowest of those became Ru(PF2)2(PF3)2* + 2 F*, so this minimum may be a high and short-lived one, whose energy is no guide to how strongly the face binds it."]}, "run_times": ["a search for a fragment's poses with the learned potential PET-MAD (117 atoms): 1,348 s on 16 vCPUs (AMD EPYC).", "relaxations with a learned potential, and not DFT (117 atoms): 18 s on one shared H100.", "rev-vdW-DF2 relaxation of a slab, 6 runs (100 to 117 atoms): 82 to 1,053 s each on 16 vCPUs (AMD EPYC).", "rev-vdW-DF2 single point on a slab, with a search for lower electronic states, 3 runs (100 to 117 atoms): 47 to 1,387 s each on 16 vCPUs (AMD EPYC).", "r²SCAN+rVV10 single point on a slab, with a search for lower electronic states, 2 runs (100 to 117 atoms): 266 to 508 s each on 16 vCPUs (AMD EPYC).", "optB88-vdW single point on a slab, with a search for lower electronic states, 2 runs (100 to 117 atoms): 78 to 158 s each on 16 vCPUs (AMD EPYC).", "RPBE single point on a slab, with a search for lower electronic states, 2 runs (100 to 117 atoms): 54 to 129 s each on 16 vCPUs (AMD EPYC).", "rev-vdW-DF2 force constants of an adsorbate by finite differences in the DFT code, 3 runs (117 atoms): 1,265 to 1,823 s each on 16 vCPUs (AMD EPYC)."]}